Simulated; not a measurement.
{"formula": "CeTa3O9", "space_group": "C2/m", "property": "effective masses", "method": {"name": "r²SCAN+U without spin–orbit coupling or phonons, as the bare bands' conductivity masses, averaged over each edge's carriers at 300 K", "program": "The DFT code and BoltzTraP2 26.3.1"}, "notes": ["A carrier's mass is the harmonic mean over directions.", "The distance to the next band is the least at one k-point, among the states within 0.1 eV of the edge.", "Spin–orbit coupling on its heavy atoms can change the masses markedly.", "The moments are held in their order, which a real crystal may have lost at 300 K. Another order, even of nearly the same energy, can halve or double a heavy mass.", "Values are capped at 50 mₑ. A heavier mass is only rough, and the interpolation's noise can make it far too light.", "These masses can depend strongly on the U, and with the same U two codes differed by a quarter in one of our tests. Real carriers in such a crystal may hop as small polarons, which are left out.", "Coordinates of k are in the reciprocal axes of the conventional cell.", "The remaining notes are on the crystal's structure and ground state.", "A real form can lie above another if it is made at high pressure or temperature. DFT can also misrank two forms, as r²SCAN puts rutile above anatase, and hcp Co above bcc.", "In our tests on UO₂, CeO₂ and CeF₃, the gap in r²SCAN+U was about 1 to 3 eV too narrow (against the measured gaps in Chen and Kaltsoyannis, J. Phys. Chem. C 126, 11426, 2022; Lukens et al., Chemical Science, 2023; and Itoh et al., Journal of Luminescence, 2009).", "r²SCAN+U can choose the wrong magnetic order, or give one to a crystal that really has none."], "caution": "Some of these results are doubtful; see the notes after them.", "structure": {"cell": {"a": 12.444, "b": 7.642, "c": 6.598, "beta": 93.45}, "sites": [["Ce", "4i", 0.2402, 0, 0.5472], ["Ta", "4e", 0.25, 0.25, 0], ["Ta", "8j", 0.0319, 0.2491, 0.2623], ["O", "4i", 0.0376, 0, 0.2285], ["O", "4i", 0.2318, 0, 0.9254], ["O", "4i", 0.4331, 0, 0.7064], ["O", "8j", 0.0912, 0.2324, 0.5653], ["O", "8j", 0.0918, 0.2819, 0.9515], ["O", "8j", 0.2054, 0.2154, 0.2765]], "relaxed_in": "r²SCAN+U (U = 1 eV on Ce)", "starting_structure": "a measured one from the Crystallography Open Database"}, "values": {"electron_mass_mₑ": 0.84, "electron_masses_by_direction_mₑ": {"along b": 0.45, "along a": 0.79, "normal to the ab plane": 10}, "electron_density_of_states_mass_mₑ": 1.3, "effective_density_of_conduction_states_at_300_K_per_cm3": 3.8e+19, "conduction_bottom_at": "zone-boundary point k = (1, 0, −0.5)", "distance_to_the_next_conduction_band_of_its_spin_eV": 0.27, "hole_mass_mₑ": "over 50", "hole_masses_by_direction_mₑ": {"normal to the ab plane": "over 50", "along b": "over 50", "along a": "over 50"}, "hole_density_of_states_mass_mₑ": 32, "effective_density_of_valence_states_at_300_K_per_cm3": 4.5e+21, "valence_top_at": "Γ", "distance_to_the_next_valence_band_of_its_spin_eV": 2.09}, "ground_state": {"method": "r²SCAN+U", "program": "dft", "energy_above_hull_meV_per_atom": 7, "magnetic_order": "antiferromagnetic", "kind_of_order_is_decided_in_this_method": false}, "notes_on_the_results": {"notes": ["Holes, whose edge lies at Γ: 420 mₑ normal to the ab plane, 430 along b and 4400 along a, with a harmonic mean of 610. Their density-of-states mass, with all bands and valleys, is 31.8 mₑ. At the edge's own wavevector, the next band of its spin lies 2.09 eV lower. Among the states within 0.1 eV of the edge, that vertical distance is no smaller.", "The gap of these bands, 1.07 eV, is well under HSE06's, 2.58, so their edges may be other states than the real ones, or have other shapes.", "The conduction band may be cerium's 4f, which r²SCAN misplaces.", "The remaining notes are on the crystal's structure and ground state.", "The crystal lies 7 meV per atom above another structure of this formula, one built by analogy with a form of NdTa₃O₉, in space group P2_1/m.", "The magnetic order is undecided, since the lowest states are too close to rank with confidence.", "The gap depends on the order: in r²SCAN+U and on the same k-points, another state, with a net moment of 1.0 μB per formula unit, has a gap that is 0.09 eV narrower."], "on_the_method": {"known_error": "We have no test on magnets or on bands as narrow as its holes', whose masses depend strongly on the functional and the U, and whose real carriers often hop as small polarons."}}, "run_times": {"this_property": ["r²SCAN+U single point with band energies, 5 runs (26 atoms, 120 k-points, spin-polarised): from 1.8 min (bands at 55 k-points) to 8.6 min (bands at 320 k-points) on 16 vCPUs (AMD EPYC), summing to 23 min.", "BoltzTraP2, band interpolation and Boltzmann transport (26 atoms, 6 bands, 510 irreducible k-points): 6 s on 4 vCPUs (AMD EPYC).", "Together these used 6.2 vCPU-hours."]}}